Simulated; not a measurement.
{"formula": "Ca2FeN2", "space_group": "C2/m", "property": "quasiparticle band gap", "method": {"name": "G₀W₀ from r²SCAN, without phonons or spin–orbit coupling, but for the values that name the coupling", "program": "VASP 6.6.1", "known_error": "In our tests on 16 magnetic insulators of 3d metals, G₀W₀ from r²SCAN missed the measured gap, mostly an optical one, by 0.35 eV on average and by 1.1 at worst, and was usually too narrow."}, "notes": ["Whether the gap is direct is judged in the zone of the magnetic cell, which is twice as large as the crystal's primitive cell and folds its bands.", "VASP gives the quasiparticle levels, in the ground state's magnetic order, and our own scripts extrapolate them in k-points and basis and interpolate them between k-points.", "The remaining notes are on the crystal's structure and ground state.", "r²SCAN can choose the wrong magnetic order, or give one to a crystal that really has none."], "caution": "Some of these results are doubtful; see the notes after them.", "values": {"band_gap_eV": 1.28, "gap_type": "indirect", "least_direct_gap_eV": 1.54, "numerical_error_eV": 0.21, "band_gap_with_spin_orbit_eV": 1.28, "band_gap_in_r²SCAN_eV": 0.64, "quasiparticle_weight_at_valence_top": 0.7, "quasiparticle_weight_at_conduction_bottom": 0.74}, "structure": {"cell": {"a": 10.835, "b": 4.957, "c": 6.778, "beta": 121}, "sites": [["Ca", "4i", 0.0393, 0, 0.2653], ["Ca", "4i", 0.3222, 0, 0.907], ["Fe", "4i", 0.3706, 0, 0.376], ["N", "4i", 0.1876, 0, 0.1117], ["N", "4i", 0.4797, 0, 0.698]], "relaxed_in": "r²SCAN", "starting_structure": "a calculated one from the Materials Project"}, "ground_state": {"method": "r²SCAN", "program": "our DFT code", "energy_above_hull_meV_per_atom": 0, "band_gap_eV": 0.64, "magnetic_order": "antiferromagnetic"}, "notes_on_the_results": {"notes": ["By their charge within the atoms' spheres, at the nearest k-points that were calculated, the states at the top are 38% Fe d and 27% N p, and those at the bottom 19% Ca d. At the bottom, most of the charge lies between the spheres. At the k-points that were calculated, the lowest empty level with 35% or more of its charge in d orbitals lies 0.57 eV above the bottom. It has 48% in them, with most on Fe. In r²SCAN that margin is 0.36 eV. In these runs r²SCAN's own gap is 0.64 eV. The electrons' permittivity ε∞, in the RPA on r²SCAN's orbitals, is 6.8 on the finest mesh, and 8.1 on the one before. The quasiparticles' weights Z are 0.70 at the top and 0.74 at the bottom.", "Convergence: meshes of 8 and 15 k-points, with the screening and the empty bands cut off at 100 eV, put the two edge states 0.75 eV apart. Extrapolating the mesh changes that by +0.02 eV, and extrapolating the basis by +0.51 eV. These steps are numerical, and only their sum is G₀W₀'s gap. The basis's effect was found on a coarse mesh, in the chemical cell with parallel spins, with cutoffs of up to 360 eV, and carried to these states by a fit on their orbitals. The gap's numerical error is about ±0.21 eV, mostly from the basis.", "With spin–orbit coupling and the spins along c, the gap is 1.28 eV and the lowest empty d level lies 0.57 eV above the bottom. The shifts are those of like states in PBEsol+U, at the edges' k-points and others near them in energy. They are found in a fixed potential, so any reordering of the d orbitals is left out. Self-consistent r²SCAN+U was tried first, but didn't finish, or didn't reach this state or find its like levels."]}, "run_times": {"this_property": ["Our DFT code, r²SCAN single point with band energies (20 atoms, 128 k-points, bands at 5 k-points, spin-polarised): 20 s on 16 vCPUs (AMD EPYC)."]}}